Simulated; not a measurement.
{"formula": "CrHfTaO6", "space_group": "P4_2nm", "property": "electric field gradients and quadrupole couplings", "method": {"name": "r²SCAN+U (U = 1 eV on Cr)", "program": "dft", "known_error": "In our tests on 74 crystals, none a known magnet or with a U, 83 quadrupole couplings lay typically 10% from the measured ones, but small ones can be far off, and in four salts with nearly degenerate d orbitals Fe's Mössbauer splittings were mostly 1.6 to 3 times too large."}, "notes": ["The gradients are for atoms at rest. Vzz is the tensor's principal value of largest size. A coupling is the size of eQVzz/h, for the isotope's tabulated quadrupole moment Q (Stone, IAEA, INDC(NDS)-0833, 2021). A site's number counts its element's sites in the structure's order.", "Spin–orbit coupling is left out, which can move the gradients at and beside Hf and Ta. In our tests it moved some heavy elements' by next to nothing, and Bi's in Bi₂Se₃ by over half.", "The gradients are those of the magnetic state, whose order, uneven filling of the orbitals or slight distortion can give a site a gradient or an asymmetry that the structure's symmetry forbids. Where it makes a site's atoms differ, the largest is given. An NQR line leaves out the hyperfine field of that order, which would split it.", "The remaining notes are on the crystal's structure and ground state.", "In our tests on oxides, the gap in r²SCAN with a U missed measured ones by 0.5 eV on average, and was about as often too wide as too narrow.", "r²SCAN+U can choose the wrong magnetic order, or give one to a crystal that really has none."], "caution": "Some of these results are doubtful; see the notes after them.", "values": {"sites": {"Cr": {"Vzz_1e21_V_per_m2": 0.52, "asymmetry": 0.76, "isotope": "53Cr", "quadrupole_coupling_size_MHz": 1.89, "highest_NQR_line_MHz": 1.03}, "Hf": {"Vzz_1e21_V_per_m2": 16.0, "asymmetry": 0.44, "isotope": "177Hf", "quadrupole_coupling_size_MHz": 1304, "highest_NQR_line_MHz": 274}, "Ta": {"Vzz_1e21_V_per_m2": -15.2, "asymmetry": 0.72, "isotope": "181Ta", "quadrupole_coupling_size_MHz": 1168, "highest_NQR_line_MHz": 236}, "O1": {"Vzz_1e21_V_per_m2": 3.36, "asymmetry": 0.71, "Vzz_axis": "towards a neighbouring Cr", "isotope": "17O", "quadrupole_coupling_size_MHz": 2.08, "highest_NQR_line_MHz": 0.576}, "O2": {"Vzz_1e21_V_per_m2": 4.15, "asymmetry": 0.8, "Vzz_axis": "at right angles to c (towards a neighbouring Cr)", "isotope": "17O", "quadrupole_coupling_size_MHz": 2.57, "highest_NQR_line_MHz": 0.702}, "O3": {"Vzz_1e21_V_per_m2": 4.19, "asymmetry": 0.72, "Vzz_axis": "towards a neighbouring Cr", "isotope": "17O", "quadrupole_coupling_size_MHz": 2.59, "highest_NQR_line_MHz": 0.718}}}, "structure": {"cell": {"a": 4.713, "c": 9.266}, "sites": [["Cr", "2a", 0, 0, 0], ["Hf", "2a", 0, 0, 0.3308], ["Ta", "2a", 0, 0, 0.6659], ["O", "4c", 0.189, 0.189, 0.8325], ["O", "4c", 0.1984, 0.1984, 0.5078], ["O", "4c", 0.2003, 0.2003, 0.162]], "relaxed_in": "r²SCAN+U (U = 1 eV on Cr)", "starting_structure": "a calculated one from the Alexandria database"}, "ground_state": {"method": "r²SCAN+U", "program": "dft", "energy_above_hull_meV_per_atom": 23, "magnetic_order": "antiferromagnetic"}, "notes_on_the_results": {"notes": ["By Löwdin's projections, O1's p orbital along the axis of Vzz holds 1.63 electrons, and the two across it 1.69 each on average; O2's p orbital along the axis of Vzz holds 1.61 electrons, and the two across it 1.69 each on average; O3's p orbital along the axis of Vzz holds 1.61 electrons, and the two across it 1.70 each on average. These counts move charge from anions to cations, so they compare only between sites with like neighbours, and to about 0.03 electron. In our tests an imbalance of under 0.2 electron followed the gradient poorly.", "Where the asymmetry is near 1, Vzz's sign and axis say little."]}, "run_times": {"this_property": ["r²SCAN+U single point with electric field gradients (36 atoms, 96 k-points, spin-polarised): 64 s on 16 vCPUs (AMD EPYC).", "r²SCAN+U single point (36 atoms, 96 k-points, spin-polarised): 96 s on 16 vCPUs (AMD EPYC).", "Together these used 43 vCPU-minutes."]}}